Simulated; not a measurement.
{"material": "amorphous SiO₂/largely crystalline HfO₂ with an oxide layer of 75% Nd and 25% In", "family": "dipole layers between amorphous silica and largely crystalline hafnia", "design": {"dopant": "In", "codopant": "Nd", "share": 75}, "added_cations_1e14_per_cm2": {"In": 1.81, "Nd": 5.44}, "method": "Learned potentials made this structure. NEP89 quenched the two films, and PET-MAD relaxed them, and then, with every mass set to 25 u, melted the middle of the stack at 5000 K, held it at 3200 K for 4.5 ps, cooled it to 1400 K in 9 ps and then to 100 K, and relaxed it. r²SCAN in our DFT code at 500 eV (PAW, Γ point, dipole correction) then relaxed it for up to 12 steps, towards 0.12 eV/Å. Atoms tagged 0 stayed where the potentials put them, and those tagged 2 moved as one body. The undoped stacks' and crystalline oxides' values were calculated beforehand in our DFT code, with the same PAW files. A threshold shift is the vacuum step of a blank, which is the same stack with a layer of HfO₂, less this stack's. The learned potential is poor for open 4f shells, so it melted La in place of Nd, and only the DFT relaxation tells the two apart. There Nd is trivalent, with its 4f electrons held in the core, so their levels are left out of the gap.", "check_against_measurements": "This method missed its check: for six elements, differences between mean shifts were 0.32 V off, where 0.25 was allowed and predicting no change gives 0.44. That supports a large change's direction, and not its size. The other quantities are unchecked. No measured shift was compared for In. No measured shift was compared for Nd.", "limits": "There is no silicon channel, gate metal or fixed charge, and the layer was put at the interface by hand. The potentials have no explicit long-range electrostatics. PET-MAD's energies favour large dipoles more than r²SCAN's do, so it probably exaggerates differences between layers. The slab's free faces can set its gap. The melt's height is fixed by an assumed volume for each oxide, which the added thickness mostly repeats.", "note": "This is one small glass. Its step scatters from glass to glass by 0.6 to 1.2 V, depending on the layer, so only the mean of many is a prediction. A state's shares are as our DFT code divides it among the atoms, and another division would give other shares.", "caution": "Some of these results are doubtful; see the notes after them.", "zero_of_the_shifts": "The blank only adds HfO₂ to HfO₂, which should shift nothing, yet its vacuum step lies 0.26 ± 0.05 V from that of the stack with no layer, for an unknown cause. So the zero of these shifts is unsure by about that much, and those from the blank were mostly more negative than the measured ones.", "threshold_shift_of_all_cells_V": {"mean": -0.506, "standard_error": 0.07, "cells": 128, "mean_from_the_stack_with_no_layer": -0.242}, "r2SCAN": {"vacuum_step_hafnia_less_silica_eV": -1.317, "slab_gap_eV": 3.371, "highest_filled_state_shares": {"Si": 0.02, "O": 0.96, "Hf": 0.02, "In": 0.0, "Nd": 0.01}, "lowest_empty_state_shares": {"Si": 0.02, "O": 0.55, "Hf": 0.03, "In": 0.36, "Nd": 0.04}, "threshold_shift_V": -0.102, "largest_force_left_eV_per_angstrom": 0.103, "dopants": {"In": {"effective_coordination_number": 4.3, "oxygen_bond_angstrom": 2.107, "share_of_its_oxygens_on_Si": 0.57, "share_of_its_oxygens_on_Hf": 0.29}, "Nd": {"effective_coordination_number": 5.96, "oxygen_bond_angstrom": 2.41, "share_of_its_oxygens_on_Si": 0.63, "share_of_its_oxygens_on_Hf": 0.43}}, "Si_O_Si_bridges": 39, "oxygens_on_one_Si": 18, "O_O_bonds": 0}, "structure_from_the_learned_potentials": {"cell_angstrom": [10.5, 10.5, 29.0], "elements": "Si O O Si Si Si Si O O Si Si O Si O O O O O O Si O O Si O O O O Si O Si O Si O O O O O O Si O O O Si O Si O Si Si O Si O Si Si O O Si O O O O O O O Si O Si O O O O O O O O O Hf Hf Hf O O O Hf O Hf O Hf O Hf Hf Hf O O O Hf O O Hf Hf O O Hf Hf O O O Hf O O Hf O O Hf O O O O O Hf Hf O O Hf O O Hf O O Hf Hf O O O O O O O O O O O Hf O O O O In Nd O Nd O O O O O O Nd O O Nd O Nd In O Nd", "tags": "00011000001101010111011001100101111101110100111110001101111001001010101012121222221222212211211211212121112211121121212211221222211121121121112211111111111111111111", "positions_angstrom": [[0.76, 0.581, 5.802], [4.452, 4.374, 7.968], [8.65, 3.185, 6.691], [4.07, 3.956, 12.332], [10.189, 4.843, 10.337], [4.683, 7.5, 6.501], [5.706, 1.906, 5.894], [0.191, 9.733, 6.509], [2.17, 0.05, 5.15], [8.631, 1.666, 6.102], [6.251, 7.066, 10.456], [4.694, 6.879, 10.138], [9.533, 9.768, 7.651], [5.403, 4.607, 15.163], [4.379, 6.017, 5.889], [0.762, 3.884, 11.031], [1.183, 1.844, 6.727], [4.841, 6.839, 18.213], [8.885, 4.628, 11.362], [1.087, 10.446, 15.563], [5.341, 3.475, 5.63], [5.76, 10.222, 9.271], [8.033, 5.588, 12.432], [3.704, 10.429, 7.404], [3.813, 7.754, 7.857], [6.785, 1.48, 15.392], [0.08, 6.424, 10.34], [9.352, 4.511, 7.295], [2.787, 3.875, 5.991], [4.967, 5.909, 14.238], [4.206, 8.718, 5.511], [6.405, 8.483, 14.837], [9.993, 9.935, 9.167], [7.479, 4.463, 13.435], [2.546, 10.293, 14.89], [7.935, 8.99, 14.55], [7.197, 1.58, 5.352], [6.556, 0.499, 11.808], [3.253, 4.27, 9.145], [6.783, 5.994, 11.506], [8.646, 0.603, 7.344], [3.68, 3.979, 10.704], [1.56, 3.396, 6.939], [2.054, 3.38, 8.484], [3.349, 7.142, 9.287], [2.262, 7.97, 10.154], [1.029, 7.508, 11.13], [3.068, 0.631, 10.791], [6.45, 8.521, 11.115], [7.62, 7.162, 7.65], [9.89, 1.242, 5.109], [4.726, 0.668, 8.435], [5.759, 9.951, 10.896], [1.698, 0.116, 10.156], [8.622, 8.436, 7.647], [0.154, 10.318, 10.574], [7.156, 6.839, 9.146], [3.873, 1.419, 9.598], [4.164, 10.008, 11.325], [9.582, 4.357, 8.891], [0.354, 4.46, 6.66], [0.154, 8.903, 11.449], [4.675, 0.869, 5.175], [4.265, 4.461, 6.344], [9.976, 1.029, 11.387], [3.661, 10.243, 5.779], [2.593, 5.744, 9.086], [8.454, 5.859, 7.066], [1.396, 7.045, 12.618], [5.608, 1.663, 7.512], [4.036, 2.16, 15.937], [6.298, 7.531, 6.763], [2.295, 8.57, 20.111], [6.535, 1.588, 23.889], [7.409, 6.801, 18.187], [5.097, 1.586, 22.363], [3.486, 4.035, 15.918], [10.353, 5.082, 22.359], [6.21, 10.335, 22.076], [8.98, 5.081, 23.827], [3.684, 6.842, 21.884], [10.347, 1.586, 22.36], [2.689, 1.437, 12.12], [5.095, 8.588, 22.369], [3.682, 10.34, 21.881], [7.683, 10.335, 23.461], [8.942, 3.326, 21.876], [3.458, 6.919, 19.709], [7.685, 6.834, 23.461], [7.686, 3.331, 23.459], [4.524, 9.869, 18.021], [0.773, 1.342, 16.304], [3.724, 8.592, 23.841], [0.849, 5.015, 18.382], [4.897, 5.109, 20.205], [8.935, 6.836, 21.876], [3.544, 10.189, 19.765], [8.517, 10.412, 19.707], [1.283, 8.587, 23.888], [10.094, 5.069, 20.227], [2.433, 6.836, 23.466], [8.747, 3.333, 19.795], [6.218, 3.335, 22.068], [10.058, 1.589, 20.2], [10.235, 6.776, 18.248], [3.563, 3.516, 19.751], [0.969, 3.334, 22.068], [6.541, 5.082, 23.889], [0.554, 1.556, 18.306], [7.196, 10.234, 18.115], [1.732, 4.569, 16.649], [2.434, 3.334, 23.462], [7.608, 8.563, 19.993], [2.324, 5.229, 19.768], [0.962, 6.836, 22.075], [4.888, 8.582, 20.21], [0.96, 10.337, 22.075], [8.79, 6.81, 19.736], [2.43, 10.337, 23.465], [8.976, 8.586, 23.831], [3.014, 3.586, 13.595], [6.217, 8.508, 18.46], [3.726, 1.587, 23.837], [3.691, 3.333, 21.88], [6.144, 5.216, 18.436], [6.21, 6.837, 22.078], [1.289, 5.084, 23.888], [10.347, 8.587, 22.361], [5.102, 5.084, 22.364], [9.966, 3.408, 18.165], [7.1, 3.793, 17.285], [10.096, 8.513, 20.217], [8.932, 10.337, 21.874], [7.548, 4.961, 19.873], [4.442, 1.613, 19.983], [6.536, 8.585, 23.891], [5.207, 9.446, 14.35], [6.062, 8.302, 16.399], [1.283, 1.59, 23.89], [7.512, 1.776, 19.603], [0.831, 8.655, 18.588], [1.919, 2.875, 18.922], [3.729, 5.085, 23.833], [8.976, 1.581, 23.834], [0.966, 9.017, 16.397], [8.441, 0.474, 14.612], [7.548, 2.506, 11.791], [1.926, 0.068, 18.646], [4.39, 1.041, 13.896], [10.448, 10.351, 14.361], [8.844, 2.289, 13.737], [2.28, 7.267, 18.003], [4.538, 5.464, 12.744], [6.15, 7.008, 14.148], [4.426, 3.952, 17.904], [5.835, 1.552, 17.668], [3.662, 6.286, 15.143], [9.897, 10.287, 18.275], [10.416, 7.939, 14.039], [5.301, 2.892, 12.462], [3.539, 8.383, 16.236], [7.245, 3.526, 15.222], [8.924, 6.699, 13.09], [0.754, 2.546, 12.791]]}, "structure_after_r2SCAN": {"cell_angstrom": [10.5, 10.5, 29.0], "elements": "Si O O Si Si Si Si O O Si Si O Si O O O O O O Si O O Si O O O O Si O Si O Si O O O O O O Si O O O Si O Si O Si Si O Si O Si Si O O Si O O O O O O O Si O Si O O O O O O O O O Hf Hf Hf O O O Hf O Hf O Hf O Hf Hf Hf O O O Hf O O Hf Hf O O Hf Hf O O O Hf O O Hf O O Hf O O O O O Hf Hf O O Hf O O Hf O O Hf Hf O O O O O O O O O O O Hf O O O O In Nd O Nd O O O O O O Nd O O Nd O Nd In O Nd", "tags": "00011000001101010111011001100101111101110100111110001101111001001010101012121222221222212211211211212121112211121121212211221222211121121121112211111111111111111111", "positions_angstrom": [[0.76, 0.581, 5.802], [4.452, 4.374, 7.968], [8.65, 3.185, 6.691], [4.154, 3.912, 12.195], [10.214, 4.825, 10.326], [4.683, 7.5, 6.501], [5.706, 1.906, 5.894], [0.191, 9.733, 6.509], [2.17, 0.05, 5.15], [8.631, 1.666, 6.102], [6.268, 7.079, 10.448], [4.699, 6.883, 10.152], [9.533, 9.768, 7.651], [5.558, 4.615, 15.107], [4.379, 6.017, 5.889], [0.814, 3.899, 11.007], [1.183, 1.844, 6.727], [4.785, 6.866, 17.727], [8.904, 4.542, 11.308], [1.187, 10.478, 15.107], [5.341, 3.475, 5.63], [5.772, 10.24, 9.264], [8.077, 5.487, 12.406], [3.704, 10.429, 7.404], [3.813, 7.754, 7.857], [6.78, 1.428, 15.11], [0.07, 6.417, 10.322], [9.352, 4.511, 7.295], [2.787, 3.875, 5.991], [5.152, 5.852, 14.074], [4.206, 8.718, 5.511], [6.473, 8.469, 14.454], [9.992, 9.959, 9.154], [7.378, 4.312, 13.25], [2.675, 10.277, 14.544], [8.018, 8.989, 14.247], [7.197, 1.58, 5.352], [6.602, 0.494, 11.804], [3.243, 4.286, 9.11], [6.927, 6.063, 11.462], [8.646, 0.603, 7.344], [3.693, 3.972, 10.625], [1.56, 3.396, 6.939], [2.054, 3.38, 8.484], [3.36, 7.146, 9.287], [2.252, 7.996, 10.103], [1.03, 7.518, 11.077], [3.058, 0.653, 10.769], [6.466, 8.537, 11.086], [7.62, 7.162, 7.65], [9.89, 1.242, 5.109], [4.726, 0.668, 8.435], [5.781, 9.97, 10.89], [1.671, 0.115, 10.2], [8.622, 8.436, 7.647], [0.118, 10.334, 10.574], [7.131, 6.835, 9.121], [3.835, 1.426, 9.553], [4.178, 10.053, 11.289], [9.582, 4.357, 8.891], [0.354, 4.46, 6.66], [0.092, 8.885, 11.397], [4.675, 0.869, 5.175], [4.265, 4.461, 6.344], [9.924, 1.073, 11.341], [3.661, 10.243, 5.779], [2.589, 5.759, 9.062], [8.454, 5.859, 7.066], [1.432, 7.097, 12.559], [5.608, 1.663, 7.512], [4.09, 2.136, 15.62], [6.298, 7.531, 6.763], [2.194, 8.602, 19.62], [6.429, 1.626, 23.362], [7.354, 6.806, 17.686], [4.991, 1.625, 21.836], [3.509, 4.015, 15.55], [10.246, 5.121, 21.832], [6.103, 10.374, 21.55], [8.874, 5.119, 23.3], [3.577, 6.881, 21.357], [10.241, 1.625, 21.833], [2.716, 1.481, 12.087], [4.988, 8.626, 21.842], [3.575, 10.378, 21.354], [7.576, 10.374, 22.934], [8.835, 3.365, 21.349], [3.375, 6.962, 19.191], [7.579, 6.873, 22.935], [7.579, 3.37, 22.932], [4.446, 9.906, 17.535], [0.874, 1.404, 15.798], [3.617, 8.63, 23.314], [0.752, 4.988, 17.894], [4.791, 5.166, 19.715], [8.829, 6.875, 21.35], [3.442, 10.22, 19.256], [8.466, 10.427, 19.197], [1.177, 8.626, 23.361], [9.991, 5.059, 19.68], [2.326, 6.875, 22.939], [8.571, 3.359, 19.201], [6.112, 3.373, 21.541], [9.952, 1.628, 19.649], [10.204, 6.802, 17.751], [3.448, 3.551, 19.272], [0.862, 3.373, 21.541], [6.434, 5.121, 23.362], [0.468, 1.596, 17.787], [7.13, 10.256, 17.654], [1.725, 4.552, 16.212], [2.328, 3.373, 22.936], [7.536, 8.571, 19.516], [2.24, 5.282, 19.234], [0.855, 6.875, 21.548], [4.79, 8.618, 19.707], [0.853, 10.376, 21.548], [8.722, 6.836, 19.217], [2.324, 10.376, 22.938], [8.869, 8.625, 23.305], [3.058, 3.643, 13.439], [6.154, 8.536, 18.012], [3.619, 1.626, 23.311], [3.584, 3.372, 21.353], [6.061, 5.24, 18.004], [6.104, 6.876, 21.551], [1.182, 5.122, 23.362], [10.24, 8.626, 21.834], [4.995, 5.122, 21.838], [9.868, 3.411, 17.583], [7.182, 3.665, 17.176], [10.003, 8.594, 19.676], [8.825, 10.376, 21.348], [7.445, 5.04, 19.464], [4.34, 1.636, 19.475], [6.429, 8.624, 23.364], [5.279, 9.341, 13.844], [6.015, 8.384, 15.988], [1.176, 1.628, 23.363], [7.398, 1.748, 19.22], [0.779, 8.698, 18.075], [1.786, 2.923, 18.485], [3.623, 5.124, 23.306], [8.869, 1.62, 23.307], [0.954, 9.04, 15.905], [8.524, 0.465, 14.475], [7.669, 2.454, 11.741], [1.824, 0.119, 18.173], [4.547, 0.987, 13.658], [10.527, 10.407, 13.932], [8.972, 2.353, 13.74], [2.265, 7.38, 17.478], [4.725, 5.374, 12.596], [6.347, 6.923, 13.932], [4.424, 3.907, 17.525], [5.729, 1.55, 17.331], [3.799, 6.263, 14.876], [9.806, 10.341, 17.678], [10.358, 7.996, 13.864], [5.331, 2.8, 12.283], [3.577, 8.378, 15.782], [7.407, 3.45, 15.093], [9.056, 6.37, 13.252], [0.804, 2.556, 12.757]]}, "notes_on_the_results": {"known_limit": "Where our DFT code holds a lanthanide's 4f shell in the core, it uses pslibrary's PAW files with an added f projector. That projector was set by agreement with VASP, so a repeat in VASP isn't wholly independent. "}, "run_times": ["melt and quench of 2 cells with the learned potential PET-MAD, 64 runs (164 atoms): 2,383 to 6,488 s each on 4 vCPUs (AMD EPYC, Intel Xeon).", "r²SCAN relaxation in our DFT code, 128 runs (164 atoms): 178 to 1,226 s each on 16 vCPUs (AMD EPYC, Intel Xeon).", "HSE06 single point in our DFT code, 4 runs (164 atoms): 500 to 1,017 s each on 16 vCPUs (AMD EPYC, Intel Xeon)."]}